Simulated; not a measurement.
{"formula": "SrCaAl4O8", "space_group": "Imm2", "property": "piezoelectric response", "method": {"name": "r²SCAN, from the Berry phases and stresses of strained cells, the Born charges and the vibrations at Γ, at 0 K", "program": "dft", "known_error": "In our tests of r²SCAN on three crystals like wurtzite, d₃₃ was 2 to 20% from the measured one, and a soft crystal's coefficients, or those whose electrons' and atoms' parts largely cancel, can be much further off."}, "notes": ["The coefficients are the independent ones of one domain, in Voigt's notation, with x along a and y in the plane of a and b. e is for a held strain, and d for a free crystal. Both change sign in the inverted crystal.", "The remaining notes are on the crystal's structure and ground state.", "The gap in r²SCAN is typically 20 to 30% too narrow, by our tests."], "values": {"largest_longitudinal_e_C_per_m2": 1.43, "largest_longitudinal_d_pC_per_N": 11.0, "largest_shear_d_pC_per_N": 12.1, "size_of_hydrostatic_d_pC_per_N": 5.1, "largest_longitudinal_g_mV_m_per_N": 112, "largest_thickness_coupling_k2_percent": 12.9, "largest_shear_thickness_coupling_k2_percent": 7.6, "largest_clamped_film_e31f_C_per_m2": 0.87, "largest_harvesting_figure_GPa": 8.1, "e_C_per_m2": {"e15": -0.1, "e24": -0.15, "e31": -0.1, "e32": 0.23, "e33": -1.43}, "d_pC_per_N": {"d15": -2.0, "d24": -2.5, "d31": 0.7, "d32": 5.3, "d33": -11.0}, "elastic_constants_GPa": {"C11": 166, "C12": 54.2, "C13": 44.7, "C22": 195, "C23": 76.1, "C33": 169, "C44": 60.1, "C55": 50.4, "C66": 43.7}}, "structure": {"cell": {"a": 7.99, "b": 8.928, "c": 4.985}, "sites": [["Sr", "2a", 0, 0, 0], ["Ca", "2b", 0, 0.5, 0.4485], ["Al", "8e", 0.2084, 0.3336, 0.9738], ["O", "4c", 0.1969, 0, 0.5865], ["O", "4d", 0, 0.3309, 0.0776], ["O", "8e", 0.2127, 0.3308, 0.6204]], "relaxed_in": "r²SCAN", "starting_structure": "a calculated one, made by putting other elements into a structure from the Materials Project or the Crystallography Open Database and relaxing it with the learned potential PET-OMat"}, "ground_state": {"method": "r²SCAN", "program": "dft", "energy_above_hull_meV_per_atom": 7, "magnetic_order": "none"}, "notes_on_the_results": {"notes": ["The longitudinal e is largest in size along c, at −1.43 C/m². Of that, +0.29 comes from the electrons with the atoms held, and −1.72 from the atoms' shifts.", "A plate's most nearly longitudinal thickness vibration has a coupling k² of up to 12.9%, with the plate's normal along c. Along it, the static permittivity with the cell held is 9.2, and the stiffness against stretching is 169 GPa. A shear thickness vibration's k² is up to 7.6%, with the normal along (x, y, z) = (0.00, 0.59, 0.80). Its motion is along (x, y, z) = (0.00, 0.79, −0.61), with an e of 0.63 C/m² in size and a stiffness at zero field of 53.3 GPa. The static permittivity along that normal is 10.2.", "In a film that its substrate holds in the plane, the transverse coefficient e₃₁,f, which is the charge on its faces for a stretch in the plane, is up to 0.87 C/m² in size, with the film's normal along c. With that normal, e₃₁,f is +0.87 C/m² for a stretch along (x, y, z) = (0.00, 1.00, 0.00), against +0.28 for one across that. Of the +0.87, −0.30 comes from the electrons with the atoms held, and +1.17 from the atoms' shifts. The harvesting figure e₃₁,f²/ε is up to 8.1 GPa, with the normal along c, where the film's relative permittivity is 10.6.", "In size, the largest longitudinal d is 11.0 pC/N, along c. The largest voltage coefficient g of a plate with electrodes on its faces, which is d over the free crystal's permittivity, both along its normal, is 112 mV m/N, along c. The largest shear coefficient of any cut is 12.1 pC/N in size, with the field along (x, y, z) = (0.00, 0.60, 0.80), and the shear in a plane that contains the field. The hydrostatic coefficient, which is the polarisation that an equal pressure on all sides gives, is 5.1 pC/N in size. For a field along the polar axis, in whichever sense gives the larger result, the least of the three principal strain coefficients is −5.3 pC/N."]}, "run_times": {"this_property": ["r²SCAN DFPT Γ-point phonons, permittivity and Born charges with their ground state (14 atoms, 72 k-points, further k-points of its own for the field's response): 14 s on 16 vCPUs (AMD EPYC).", "r²SCAN single point with Berry-phase polarisation, 7 runs (14 atoms, 5×5×5 k-mesh): 13 to 18 s each on 4 vCPUs (AMD EPYC), summing to 1.8 min.", "Together these used 11 vCPU-minutes."]}}